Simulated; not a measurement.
{"formula": "YHfCo2Zn", "space_group": "Imm2", "property": "magnetocrystalline anisotropy and orbital moments", "method": {"name": "r²SCAN with spin–orbit coupling, in the projected form, by second variation, summed by tetrahedra, without the spins' canting", "program": "dft", "known_error": "On 20 ferromagnetic metals in our tests, given their measured structures and orders, it had the measured easy direction for 16 and the anisotropy constant within a factor of two for 10, but another order can reverse its sign. r²SCAN has no unique form for spins that can tilt. On 60 random magnets with small cells, in the DFT code but with smearing, older PAW data and coarser k-meshes, the spin–orbit part in its multicollinear form, which we trust less, differed from the projected form's by a median of 21%, and had the other sign for 6."}, "notes": ["With so heavy an element, second variation can be a third off a self-consistent result.", "The anisotropy is for 0 K, and includes the dipolar energy. We haven't tested the orbital moments against measurements.", "The remaining notes are on the crystal's structure and ground state.", "r²SCAN puts the magnetic metals Cr, Fe and Co too low in energy beside many of their compounds, so one that has been made can seem unstable, most of all where that element is among its competing phases.", "r²SCAN can give a metal moments that are too large, or that the real one lacks, and can choose the wrong order."], "structure": {"cell": {"a": 4.126, "b": 5.275, "c": 7.694}, "sites": [["Y", "2a", 0, 0, 0], ["Hf", "2a", 0, 0, 0.42], ["Co", "4d", 0, 0.2873, 0.7109], ["Zn", "2b", 0, 0.5, 0.2036]], "relaxed_in": "r²SCAN", "starting_structure": "a calculated one from the Open Quantum Materials Database"}, "values": {"anisotropy_constant_MJ_per_m3": 0.62, "anisotropy_energy_meV_per_magnetic_atom": 0.16, "easy_axis": "c", "hard_axis": "a", "direction_is_clear_of_the_k_point_error": true, "orbital_moments_μB": {"spins along c": {"Hf": -0.005, "Co": 0.055}, "spins along b": {"Hf": -0.001, "Co": 0.059}}}, "ground_state": {"method": "r²SCAN", "program": "dft", "energy_above_hull_meV_per_atom": 158, "magnetic_order": "antiferromagnetic"}, "notes_on_the_results": {"notes": ["In the calculated order, spins are parallel out to 4.13 Å, and opposed in all of the Co–Co pairs at 4.38 Å and in none at 4.70 Å. The real crystal's pattern can be another.", "Spin–orbit coupling is added to the collinear state by second variation. In r²SCAN the spin moments within atomic spheres are Co ±0.93, Zn ±0.03 μB.", "The easiest direction is c. Spins along b cost 0.162 meV per magnetic atom more, and along a, the hardest, 0.233. The barrier between the first two is K = 0.62 MJ/m³, to within about 0.04 from the k-points and how they are summed.", "In meV per magnetic atom, the energy along b less that along c is made of +0.179 from spin–orbit coupling in second variation with smearing, −0.007 from removing the smearing and −0.010 from the dipolar fields between the atoms (without a sample's shape). Half the change in each element's spin–orbit energy is Y +0.022, Hf +0.145, Co −0.001, Zn +0.005. That splits what two elements cause together equally between them, and would add up to the first part if second order were exact.", "Orbital moments are means over a site's atoms, projected on orthogonalised (Löwdin) atomic orbitals, in second variation, and positive where parallel to the atom's spin.", "The dipolar part is summed over the spin density of the run without spin–orbit coupling. It leaves out each atom's field on itself, taking an atom to be all the points that lie nearest to it. With touching spheres as the atoms, it would be −0.011 meV per magnetic atom, in place of −0.010.", "In its projected form, r²SCAN sees the spin density only along the direction that is being tested, so a tilt of the spins away from that direction has no exchange field. Symmetry lets the spins cant when they lie along some of these directions. The projected form leaves out the energy of that canting, which can exceed the whole anisotropy, and reverse its sign.", "The finest k-mesh has 2,520 points. The directions' energies are summed on it by tetrahedra, which have no smearing but converge more slowly with the k-mesh. The density, the spin and orbital moments and the elements' shares have a Gaussian smearing of 0.1 eV. The PAW data and the cutoff, of 561 eV, are the defaults of the DFT code."]}, "run_times": {"this_property": ["r²SCAN single point (10 atoms, 315 k-points, spin-polarised): 45 s on 8 vCPUs (Intel Xeon).", "NumPy and SciPy, dipolar sum over the spin density: 6 s on 8 vCPUs (Intel Xeon).", "r²SCAN single point with force-theorem magnetic anisotropy, continued from the converged state (10 atoms, 315 k-points, 2,520-point k-mesh for the non-self-consistent bands, spin-polarised): 12 min on 8 vCPUs (Intel Xeon).", "Together these used 1.8 vCPU-hours."]}}